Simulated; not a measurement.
{"formula": "NbB", "space_group": "Cmcm", "property": "sound speeds, the Debye temperature, and rough estimates of the thermal conductivity", "method": {"name": "Christoffel's equation for sound, starting from the crystal as relaxed in r²SCAN+rVV10", "program": "dft", "run_in": "r²SCAN+rVV10", "by_quantity": ["Debye temperature, longitudinal speed of sound, transverse speed of sound: r²SCAN+rVV10, from the elastic constants"], "in_general": "The elastic constants, from strained cells in the ground state's own method, give the speeds and the Debye temperature. Cahill's model gives the conductivity of a glass, and Slack's formula a rough one for the crystal, with no scattering calculated and the anharmonicity guessed from Poisson's ratio. In our test on 51 measured crystals, with r²SCAN's elastic constants, Slack's was typically off by a factor of 2.6, either way. The ground state's own program gives the stresses. Our own scripts fit the elastic constants to them, and apply the published formulas."}, "structure": {"cell": {"a": 3.294, "b": 8.729, "c": 3.162}, "sites": [["Nb", "4c", 0, 0.1454, 0.25], ["B", "4c", 0, 0.4415, 0.25]], "relaxed_in": "r²SCAN+rVV10", "starting_structure": "a measured one from the Crystallography Open Database"}, "values": {"longitudinal_sound_speed_of_a_polycrystal_in_km/s": 8.61, "shear_sound_speed_of_a_polycrystal_in_km/s": 5.31, "Debye_mean_of_the_sound_speeds_in_km/s": 5.85, "highest_sound_speed_in_any_direction_in_km/s": 8.99, "lowest_sound_speed_in_any_direction_in_km/s": 4.88, "acoustic_impedance_of_a_polycrystal_in_MRayl": 65.2, "Debye_temperature_from_the_elastic_constants_in_K": 774, "least_lattice_thermal_conductivity_at_300_K_by_Cahill's_model_in_W/(m_K)": 1.51, "lattice_thermal_conductivity_at_300_K_by_Slack's_formula_in_W/(m_K)": null}, "notes_on_the_results": {"notes": ["Sound, from the elastic constants by the DFT code's r²SCAN+rVV10: in a polycrystal 8.61 km/s lengthwise and 5.31 in shear, from a bulk modulus of 277 GPa, a shear modulus of 213 GPa and a density of 7.58 g/cm³. Its acoustic impedance is 65.2 MRayl.", "The three waves' speeds in km/s are 8.17, 5.84 and 5.41 along a; 8.55, 5.41 and 5.15 along b; 8.59, 5.84 and 5.15 along c. Over all directions they range from 4.88 to 8.99.", "Debye temperature: 774 K, from a mean speed of 5.85 km/s, which is over the single crystal's directions and weights the slowest waves most.", "Cahill's model gives 1.51 W/(m K) at 300 K for the conductivity that its lattice would have as a glass, which is roughly the least that it could have.", "In r²SCAN+rVV10 it is a metal, whose electrons carry and scatter heat, so Slack's estimate is left out."]}, "run_times": {"this_calculation": ["r²SCAN+rVV10 relaxation in a fixed cell for the elastic constants, 6 runs (4 atoms, 11,132 k-points): from 47 s (4 steps) to 2.0 min (5 steps) on 16 vCPUs, summing to 9.3 min."]}}